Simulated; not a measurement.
{"formula": "KClO4", "space_group": "F-43m", "property": "electronic permittivity and Born charges", "method": {"name": "HSE06 perturbation theory, with the ions held, on the structure from r²SCAN", "program": "dft", "known_error": "In our tests of HSE06 on 19 crystals without moments, the electronic permittivity was typically 2% from the measured one, and at worst 35% too low."}, "notes": ["The indices and the reflectance, at normal incidence, hold well below the gap and above the vibrations, and the polarisability is by Clausius and Mossotti's relation.", "Tensors have x along a and y in the plane of a and b, and a Born tensor is that of the atom at its site's listed position, with a row for each direction of the field.", "The remaining notes are on the crystal's structure and ground state.", "A real form can lie above another if it is made at high pressure or temperature. DFT can also misrank two forms, as r²SCAN puts rutile above anatase, and hcp Co above bcc.", "The gap in r²SCAN is typically 20 to 30% too narrow, by our tests."], "caution": "Some of these results are doubtful; see the notes after them.", "structure": {"cell": {"a": 7.459}, "sites": [["K", "4a", 0, 0, 0], ["Cl", "4b", 0.5, 0.5, 0.5], ["O", "16e", 0.3877, 0.3877, 0.3877]], "relaxed_in": "r²SCAN", "starting_structure": "a calculated one from the Materials Project"}, "values": {"electronic_permittivity": 2.01, "refractive_index": 1.42, "principal_refractive_indices": [1.418, 1.418, 1.418], "birefringence": 0.0, "reflectance_below_the_gap": 0.03, "electronic_polarisability_Å3_per_formula_unit": 6.25, "electronic_permittivity_tensor": [[2.01, 0, 0], [0, 2.01, 0], [0, 0, 2.01]], "born_charges_e": [{"site": "K", "mean": 1.2}, {"site": "Cl", "mean": 3.21}, {"site": "O", "mean": -1.1, "tensor": [[-1.1, -0.34, -0.34], [-0.34, -1.1, -0.34], [-0.34, -0.34, -1.1]]}]}, "measured": ["Measured on KClO4 (Pnma): refractive index 1.4724 (at 589 nm, tabulated value at the sodium D line).", "Measured on KClO4 (orthorhombic, Pnma): refractive index 1.4737 (at 589 nm, single value).", "Measured on KClO4 (orthorhombic, Pnma): refractive index 1.4737 (anisotropic crystal)."], "ground_state": {"method": "r²SCAN", "program": "dft", "energy_above_hull_meV_per_atom": 86, "magnetic_order": "none"}, "notes_on_the_results": {"notes": ["The structure's stability wasn't tested in HSE06. In r²SCAN a vibration at Γ is imaginary, at 90i cm⁻¹.", "The remaining notes are on the crystal's structure and ground state.", "Another structure of this formula, a measured one (COD 9011079) in space group Pnma, lies 58 meV per atom below the crystal."]}, "run_times": {"this_property": ["HSE06 single point (6 atoms, 3×3×3 k-mesh): 5 s on 16 vCPUs (Intel Xeon).", "HSE06 DFPT permittivity and Born charges with their ground state (6 atoms, 3×3×3 k-mesh, further k-points of its own for the field's response): 8 s on 16 vCPUs (AMD EPYC).", "Together these used 3.5 vCPU-minutes."]}}